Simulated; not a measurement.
{"formula": "CaLaCrWO6", "space_group": "Pc", "property": "surface energy and band edges", "of": {"face": "(0 1 0)", "termination": "2 O, with Ca at 0.94 Å beneath it as cut"}, "method": {"name": "r²SCAN+U (U = 1 eV on Cr and 3 eV on W) on a slab, with HSE06 for the band edges that are marked so", "program": "dft", "known_error": "Magnets with a gap are untested, and on ten faces of other crystals ionisation energies were on average 0.8 eV too low in r²SCAN and 0.4 eV off in HSE06, and up to 1.7 and 1.1 too low. No slab in those tests had a U."}, "notes": ["The slab was started in the crystal's magnetic order, and no other was tried at the face.", "The band edges are the crystal's own, and leave out the face's states in the gap.", "The moments are sizes, for each element's outermost atoms, however deep those lie. Each is within a sphere whose radius is about 0.4 of its atom's shortest bond, so a change in that bond at the face changes the value by that alone.", "The cut breaks 14.0 Ca–O (2.45 to 2.59 Å), 4.7 Cr–O (1.96 Å) and 4.7 W–O (2.01 Å) bonds per nm², for the two new faces together.", "The slab is bare and stoichiometric. A learned potential (PET-OMat) chose its cut and starting positions, from which r²SCAN+U relaxed it, with its middle held. A reconstruction may have been missed.", "The values leave out spin–orbit coupling.", "The remaining notes are on the crystal's structure and ground state.", "The gap in r²SCAN+U may be too narrow, but a U on Mo or W can also open a gap in a crystal that is really a metal.", "The magnetic orders were compared without spin–orbit coupling, which is strong on W, and can change which is lowest.", "r²SCAN+U can choose the wrong magnetic order, or give one to a crystal that really has none."], "caution": "Some of these results are doubtful; see the notes after them.", "structure": {"cell": {"a": 5.516, "b": 5.611, "c": 9.573, "beta": 125.83}, "sites": [["Ca", "2a", 0, 0.2012, 0], ["La", "2a", 0.4799, 0.288, 0.5045], ["Cr", "2a", 0.7369, 0.2498, 0.2512], ["W", "2a", 0.2386, 0.2502, 0.7524], ["O", "2a", 0.0652, 0.0363, 0.2915], ["O", "2a", 0.3999, 0.4574, 0.2082], ["O", "2a", 0.4893, 0.0309, 0.707], ["O", "2a", 0.5773, 0.2659, 1.003], ["O", "2a", 0.909, 0.227, 0.4996], ["O", "2a", 0.9831, 0.4636, 0.7997]], "relaxed_in": "r²SCAN+U (U = 1 eV on Cr and 3 eV on W)", "starting_structure": "a calculated one from the Alexandria database", "slab": {"atoms": 60, "thickness_A": 16.8, "surface_cell": {"a": 5.52, "b": 7.76, "gamma": 89.3}}}, "values": {"surface_energy_J_per_m2": 1.4, "ionisation_energy_eV": 4.24, "electron_affinity_eV": 2.86, "ionisation_energy_hse06_eV": 3.97, "electron_affinity_hse06_eV": 2.65, "gap_at_face_eV": 1.28, "empty_surface_states_below_conduction_bottom_eV": 0.1, "tensile_surface_stress_averaged_over_directions_N_per_m": 0.7, "outer_atoms_move_out_from_slab_middle_A": {"O": {"least": -0.33, "greatest": -0.12}}, "moment_within_spheres_of_topmost_atoms_μB": {"Cr": 2.23, "W": 0.61}, "their_moment_within_spheres_in_the_crystal_μB": {"Cr": 2.33, "W": 0.86}}, "ground_state": {"method": "r²SCAN+U", "program": "dft", "energy_above_hull_meV_per_atom": 74, "magnetic_order": "ferrimagnetic"}, "notes_on_the_results": {"notes": ["Those differ slightly, which adds to the error of any difference between the runs, and can by itself fail a check.", "In HSE06 the crystal and the slab may have their open shells in different states, so its band edges are less sure.", "In the slab's middle, the orbitals that have a U started from the crystal's own filling. Near its faces they went on from a thinner slab's, which had started from that too. The free atoms were slightly shaken. Some or all of the outer W ions ended in another filling than the crystal's. The outer ions' other fillings weren't searched, and one may lie lower.", "The remaining notes are on the crystal's structure and ground state.", "The lowest calculated mixture of competing phases rests on the fitted energy of W, with which that metal's compounds are usually off by 0.1 eV for each of its atoms, and seldom by over 0.3. Alloys and other metal-rich compounds of W are left out in r²SCAN+U, and one of them might lower the mixture.", "In rougher runs, whose k-points may differ, another magnetic order lies only 2.5 meV per Cr or W atom above the one that is given, and has a gap in r²SCAN+U that is about 0.5 eV wider."]}, "run_times": {"this_property": ["The learned potential PET-OMat, first guess at the structure, which DFT may not use (20 atoms): 13 s on 4 vCPUs (Intel Xeon).", "The learned potential PET-OMat, screening and relaxations of candidate slabs, 4 runs (at most 96 atoms): from 84 s (1 face) to 5.3 min (14 faces) on 16 vCPUs, summing to 11 min.", "r²SCAN+U single point, 22 runs (spin-polarised): from 14 s (20 atoms, 60 k-points) to 48 min (60 atoms, 100 k-points, cell with vacuum) on 16 vCPUs, summing to 2.1 h.", "r²SCAN+U single point, 2 runs (100 atoms, 60 k-points, spin-polarised, cell with vacuum): 23 to 24 min each on 32 vCPUs (Intel Xeon).", "r²SCAN+U single point, 2 runs (spin-polarised, cell with vacuum): 2.2 h (60 atoms, 100 k-points) and 3.4 h (100 atoms, 60 k-points) on 32 vCPUs (Intel Xeon).", "r²SCAN+U single point (100 atoms, 12 k-points, spin-polarised, cell with vacuum): 52 min on 16 vCPUs (AMD EPYC).", "r²SCAN+U relaxation in a fixed cell, 12 runs (spin-polarised): from 53 s (20 atoms, 60 k-points, 6 steps) to 14 min (60 atoms, 28 k-points, cell with vacuum, 6 steps) on 16 vCPUs (Intel Xeon), summing to 57 min.", "r²SCAN+U relaxation in a fixed cell (100 atoms, 28 k-points, spin-polarised, cell with vacuum, 11 steps): 46 min on 32 vCPUs (Intel Xeon).", "r²SCAN+U single point with band energies, 2 runs (60 atoms, bands at 29 k-points, spin-polarised, cell with vacuum): 2.1 min (12 k-points) and 6.8 min (20 k-points) on 16 vCPUs.", "r²SCAN+U single point with band energies (20 atoms, 36 k-points, bands at 1 k-point, spin-polarised): 22 s on 4 vCPUs (Intel Xeon).", "HSE06 single point with band energies, 2 runs (20 atoms, 36 k-points, bands at 4 k-points, spin-polarised): 83 s to 1.9 min each on 16 vCPUs (Intel Xeon).", "PBEsol+U single point, 2 runs (20 atoms, 12 k-points, spin-polarised): 16 to 18 s each on 4 vCPUs (AMD EPYC).", "PBEsol+U search for the lowest filling of the orbitals (20 atoms, 12 k-points, spin-polarised, light settings): 2.3 min on 4 vCPUs (AMD EPYC).", "HSE06 single point, 2 runs (40 atoms, spin-polarised, cell with vacuum): 53 min (9 k-points) and 70 min (6 k-points) on 16 vCPUs (Intel Xeon).", "HSE06 single point, unfinished (60 atoms, 12 k-points, spin-polarised, cell with vacuum): 20 h on 16 vCPUs (Intel Xeon).", "Together these used 649 vCPU-hours.", "These runs were for 7 cuts of its faces together."]}}